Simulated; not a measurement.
{"material": "amorphous Si₇₃Mg₂₇ oxynitride with 72% N", "family": "silicate glasses and oxynitrides", "design": {"base": "Si", "second": "Mg", "second_percent": 27, "third": null, "third_percent": 0, "fourth": null, "fourth_percent": 0, "nitrogen": 72}, "nominal_atomic_percent": {"Mg": 11.88, "N": 40.31, "O": 15.68, "Si": 32.13}, "method": "One cell of this glass, which learned potentials quenched from the melt and DFT then relaxed. One cell's values scatter about the glass's. Springs kept the hot anions from pairing. So fast a quench leaves more disorder than a real glass has, and the composition may really crystallise or unmix. VASP then calculated the cells in r²SCAN+rVV10 at one k-point, without spin. A cell counts as relaxed if no force is over 0.15 eV/Å. A learned potential proposes how the ions follow a strain or a field, and directions in which it slides are pinned. That can leave one cell's modulus a fifth too high. The moduli are Voigt's averages, an upper bound. Neighbours are counted within 1.32 times the cation's usual distance to its three nearest anions, and their means are over the cations. The mean bond length averages each kind of bond's median. The formation energy is from the elements' crystals and molecules, whose runs had their own cutoff and k-meshes, with no correction. The electrons' responses are plain r²SCAN's. The spectrum is of independent electrons on a finer mesh, with the empty bands raised by HSE06's shift. Tauc's line is fitted where α is 30,000 to 200,000 per cm, and no gap is given where it ends well below the cells' lowest transitions. The index is at 633 nm, from ε∞ in a finite field, with that spectrum's dispersion.", "check_against_measurements": {"summary": "Against measurements on dense films and bulk glasses of oxides and oxynitrides, this method's mean error, and its root-mean-square error in a change, were: density 1% low and 5% (45 cases); Young's modulus 18% low and 21% (29 cases); index 1% high and 3% (34 cases); dielectric constant κ 3% low and 37% (76 cases); Tauc gap 13% low and 23% (31 cases, and 1 with no value). Over amorphous materials of all sorts, they were 1% high and 2% for 50 bond lengths, and 1% high and 13% for 53 coordination numbers. No formation energy or thermal conductivity was compared.", "properties": {"density": {"bar": "met", "least_change_taken_as_resolved": "12%"}, "Young's modulus": {"bar": "missed, with an error in a change of 21% (23% among films), against a bar of 11% and 64% for predicting no change", "least_change_taken_as_resolved": "26%"}, "refractive index": {"bar": "missed, with an error in a change of 4.1% among films, against a bar of 3.5% and 19% for predicting no change", "least_change_taken_as_resolved": "7%"}, "dielectric constant κ": {"bar": "missed, with an error in a change of 37% (45% among films), against a bar of 15% and 90% for predicting no change", "least_change_taken_as_resolved": "57%"}, "Tauc gap": {"bar": "missed, with an error in a change of 23%, against a bar of 9% and 39% for predicting no change", "least_change_taken_as_resolved": "26%"}, "mean bond length": {"bar": "missed, with an error in a change of 2.7% among films, against a bar of 2% and 22% for predicting no change", "least_change_taken_as_resolved": "4%"}, "mean coordination number": {"bar": "missed, with an error in a change of 13% (15% among films), against a bar of 10% and 69% for predicting no change", "least_change_taken_as_resolved": "17%"}}}, "atoms_in_the_cell": {"Mg": 11, "N": 40, "O": 15, "Si": 32}, "density_g_per_cm3": 2.958, "youngs_modulus_gpa": 190.133, "mean_coordination": 4.186, "mean_bond_length_angstrom": 1.841, "formation_energy_ev_per_atom": -1.629, "static_dielectric_constant": 8.853, "refractive_index": 1.905, "tauc_gap_ev": 4.973, "bulk_modulus_gpa": 140.386, "shear_modulus_gpa": 74.605, "electronic_dielectric_constant": 3.539, "hse06_gap_between_levels_at_gamma_ev": 4.374, "failures": [], "structure_from_the_learned_potential": {"cubic_cell_side_angstrom": 10.34, "positions_angstrom": {"Mg": [[4.863, 7.856, 6.874], [1.94, 2.206, 9.172], [6.51, 3.244, 1.215], [3.755, 1.615, 1.182], [1.324, 4.912, 0.361], [9.604, 6.58, 2.48], [3.949, 9.535, 3.383], [0.18, 8.755, 4.857], [6.667, 0.793, 3.504], [0.21, 10.033, 8.141], [8.364, 7.92, 7.638]], "N": [[8.393, 9.98, 7.862], [9.818, 5.962, 0.291], [0.587, 3.082, 6.09], [5.772, 5.699, 2.776], [1.422, 8.779, 6.532], [1.852, 7.33, 0.387], [3.602, 0.658, 5.036], [4.072, 9.889, 7.248], [8.4, 3.402, 10.175], [6.852, 1.783, 8.628], [2.327, 9.661, 2.166], [6.731, 7.724, 0.755], [8.24, 3.866, 7.406], [10.149, 2.787, 3.516], [2.298, 1.956, 2.779], [5.459, 8.453, 2.958], [6.458, 0.366, 5.567], [10.271, 2.087, 8.516], [0.695, 2.822, 0.683], [1.682, 4.726, 2.329], [4.231, 8.837, 9.859], [4.757, 2.295, 6.898], [4.52, 6.176, 0.175], [5.62, 3.807, 9.193], [9.071, 1.422, 5.931], [8.522, 8.8, 5.583], [10.087, 8.59, 1.052], [8.902, 0.732, 0.033], [0.921, 0.354, 4.574], [3.136, 4.532, 6.492], [4.347, 3.387, 4.24], [3.582, 6.046, 3.662], [3.036, 6.985, 8.219], [1.069, 5.639, 7.392], [1.004, 7.409, 3.182], [2.827, 4.3, 9.359], [10.339, 7.901, 8.553], [4.053, 1.391, 9.511], [4.467, 3.686, 1.409], [7.999, 7.367, 3.305]], "O": [[5.9, 4.661, 6.154], [6.346, 7.822, 8.316], [8.069, 4.108, 4.709], [3.655, 8.396, 5.088], [1.043, 5.429, 4.775], [7.436, 2.472, 2.753], [7.013, 5.188, 0.56], [8.082, 6.29, 6.089], [10.25, 0.546, 2.213], [7.792, 9.855, 2.215], [4.792, 1.08, 2.783], [5.97, 7.226, 5.207], [1.952, 0.052, 9.015], [8.833, 4.658, 2.26], [6.544, 9.991, 9.939]], "Si": [[7.536, 4.721, 6.09], [8.625, 4.893, 0.624], [4.548, 3.731, 5.953], [4.939, 0.721, 6.19], [3.705, 1.861, 3.804], [4.319, 4.48, 10.198], [9.228, 10.049, 1.332], [8.025, 0.012, 6.217], [2.855, 9.546, 5.927], [4.389, 4.625, 2.93], [3.377, 7.356, 9.902], [7.327, 3.406, 8.803], [1.072, 3.161, 2.351], [2.684, 5.285, 7.972], [9.571, 2.661, 7.101], [7.712, 0.429, 9.147], [1.367, 0.463, 2.943], [1.323, 7.394, 7.563], [1.879, 5.96, 3.476], [5.184, 2.231, 8.566], [3.556, 10.172, 8.924], [5.046, 7.018, 3.777], [8.601, 3.435, 3.352], [7.651, 7.493, 4.942], [9.729, 2.244, 10.115], [0.131, 7.449, 10.149], [5.958, 8.509, 9.755], [1.398, 4.572, 6.071], [0.097, 1.807, 4.941], [5.942, 6.272, 1.161], [1.399, 8.315, 1.787], [7.018, 8.362, 2.34]]}}, "structure_relaxed_by_dft": {"cubic_cell_side_angstrom": 10.335, "positions_angstrom": {"Mg": [[4.878, 7.855, 6.867], [1.945, 2.21, 9.155], [6.507, 3.207, 1.197], [3.737, 1.629, 1.178], [1.315, 4.918, 0.356], [9.61, 6.559, 2.478], [3.958, 9.541, 3.369], [0.179, 8.747, 4.855], [6.665, 0.776, 3.493], [0.203, 10.033, 8.143], [8.354, 7.919, 7.631]], "N": [[8.392, 9.977, 7.863], [9.798, 5.964, 0.293], [0.596, 3.075, 6.088], [5.777, 5.709, 2.776], [1.429, 8.772, 6.524], [1.844, 7.328, 0.385], [3.606, 0.647, 5.02], [4.07, 9.886, 7.244], [8.39, 3.39, 10.176], [6.841, 1.784, 8.633], [2.33, 9.661, 2.157], [6.732, 7.72, 0.761], [8.24, 3.862, 7.402], [10.141, 2.784, 3.519], [2.297, 1.961, 2.785], [5.482, 8.464, 2.987], [6.457, 0.363, 5.563], [10.269, 2.077, 8.51], [0.705, 2.821, 0.678], [1.655, 4.736, 2.326], [4.227, 8.835, 9.86], [4.744, 2.292, 6.888], [4.517, 6.179, 0.169], [5.609, 3.82, 9.171], [9.065, 1.422, 5.93], [8.514, 8.793, 5.589], [10.077, 8.59, 1.051], [8.897, 0.732, 0.036], [0.923, 0.351, 4.575], [3.133, 4.538, 6.486], [4.352, 3.387, 4.24], [3.581, 6.044, 3.654], [3.025, 6.987, 8.218], [1.061, 5.636, 7.395], [1.008, 7.415, 3.186], [2.821, 4.3, 9.354], [10.331, 7.904, 8.545], [4.042, 1.399, 9.502], [4.468, 3.694, 1.406], [8.01, 7.355, 3.308]], "O": [[5.896, 4.659, 6.164], [6.341, 7.811, 8.312], [8.048, 4.101, 4.703], [3.665, 8.373, 5.079], [1.041, 5.428, 4.774], [7.434, 2.453, 2.745], [7.001, 5.178, 0.546], [8.084, 6.282, 6.091], [10.251, 0.545, 2.218], [7.794, 9.85, 2.221], [4.795, 1.081, 2.768], [5.972, 7.218, 5.215], [1.947, 0.046, 9.005], [8.822, 4.645, 2.252], [6.541, 9.982, 9.934]], "Si": [[7.533, 4.714, 6.091], [8.612, 4.884, 0.617], [4.542, 3.732, 5.95], [4.937, 0.72, 6.183], [3.712, 1.861, 3.8], [4.316, 4.483, 10.188], [9.223, 10.048, 1.335], [8.022, 0.014, 6.219], [2.859, 9.53, 5.915], [4.405, 4.626, 2.932], [3.372, 7.356, 9.899], [7.319, 3.407, 8.799], [1.066, 3.162, 2.352], [2.68, 5.287, 7.97], [9.572, 2.66, 7.1], [7.706, 0.43, 9.144], [1.37, 0.463, 2.945], [1.319, 7.394, 7.56], [1.878, 5.963, 3.476], [5.174, 2.238, 8.555], [3.556, 10.168, 8.924], [5.04, 7.025, 3.786], [8.591, 3.425, 3.351], [7.653, 7.485, 4.942], [9.731, 2.237, 10.11], [0.122, 7.448, 10.14], [5.953, 8.499, 9.757], [1.392, 4.575, 6.074], [0.099, 1.801, 4.943], [5.94, 6.268, 1.16], [1.393, 8.317, 1.787], [7.028, 8.352, 2.347]]}}, "run_times": ["melt and quench on the learned potential PET-MAD-S 1.6 (with VASP's single points, to correct its pressure), 6 runs (98 to 104 atoms): 3,144 to 5,983 s each on 4 vCPUs (AMD EPYC, Intel Xeon).", "r²SCAN+rVV10 relaxation in VASP, 6 runs (98 to 104 atoms): 207 to 386 s each on 16 vCPUs (AMD EPYC).", "r²SCAN response to a field in VASP, 4 runs (98 to 100 atoms): 572 to 1,251 s each on 16 vCPUs (AMD EPYC).", "r²SCAN+rVV10 force constants in VASP, 4 runs (98 to 100 atoms): 460 to 760 s each on 16 vCPUs (AMD EPYC).", "r²SCAN+rVV10 elastic constants in VASP, 6 runs (98 to 104 atoms): 649 to 1,289 s each on 16 vCPUs (AMD EPYC, Intel Xeon).", "HSE06 levels in VASP, 4 runs (98 to 100 atoms): 88 to 239 s each on 16 vCPUs (AMD EPYC).", "r²SCAN optical spectrum in VASP, 4 runs (98 to 100 atoms): 427 to 653 s each on 16 vCPUs (AMD EPYC)."]}